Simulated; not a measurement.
{"formula": "HgSn2As2", "space_group": "R-3m", "property": "electric field gradients and quadrupole couplings", "method": {"name": "r²SCAN+rVV10", "program": "dft", "known_error": "In our tests on 74 crystals, 83 quadrupole couplings of various elements lay typically 10% from the measured ones, and within 25% four times in five, though small ones can be far off."}, "notes": ["The gradients are for atoms at rest. Vzz is the tensor's principal value of largest size. A coupling is the size of eQVzz/h, for the isotope's tabulated quadrupole moment Q (Stone, IAEA, INDC(NDS)-0833, 2021). The gradients are calculated with harder PAW data than usual, which can change the gradients at elements other than Hg by about a tenth.", "Spin–orbit coupling is left out, which can move the gradients at and beside Hg and Sn. In our tests it moved some heavy elements' by next to nothing, and Bi's in Bi₂Se₃ by over half."], "caution": "Some of these results are doubtful; see the notes after them.", "structure": {"cell": {"a": 4.022, "c": 27.169}, "sites": [["Hg", "3a", 0, 0, 0], ["Sn", "6c", 0, 0, 0.4102], ["As", "6c", 0, 0, 0.2079]], "relaxed_in": "r²SCAN+rVV10", "starting_structure": "a calculated one from the Alexandria database"}, "values": {"sites": {"Sn": {"Vzz_1e21_V_per_m2": 2.1, "asymmetry": 0.0}, "As": {"Vzz_1e21_V_per_m2": 5.92, "asymmetry": 0.0, "isotope": "75As", "quadrupole_coupling_size_MHz": 44.5, "highest_NQR_line_MHz": 22.3}}}, "ground_state": {"method": "r²SCAN+rVV10", "program": "dft", "energy_above_hull_meV_per_atom": 93, "magnetic_order": "none"}, "notes_on_the_results": {"notes": ["At Hg, a coarser mesh of k-points changes the gradient by 23%.", "At Sn and As, a coarser mesh of k-points may change the gradient by up to a quarter, or by 0.04 × 10²¹ V/m² where it is small."]}, "run_times": {"this_property": ["r²SCAN+rVV10 single point with electric field gradients, 2 runs (5 atoms, 800 eV cutoff): 17 s (2,000 k-points) and 21 s (3,267 k-points) on 16 vCPUs (AMD EPYC)."]}}